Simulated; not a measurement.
{"formula": "Sr2Sb", "space_group": "I4/mmm", "property": "plasma frequency and Fermi velocity", "method": {"name": "r²SCAN+rVV10", "program": "The DFT code and BoltzTraP2 26.3.1", "known_error": "In our tests on 28 metals, its plasma frequencies missed the measured ones by 13% in the median and were mostly too high, most of all in the magnets Fe and FeSn, at 1.7 and 2.6 times the measured."}, "notes": ["BoltzTraP2 interpolated the bands from 12054 irreducible k-points. The sums over the Fermi surface are at 300 K, without spin–orbit coupling. The plasma frequency is Drude's, unscreened. All electrons are taken to have one mean free path λ, which isn't calculated. Correlations that make electrons heavier are left out."], "caution": "Some of these results are doubtful; see the notes after them.", "values": {"plasma_frequency_eV": 1.12, "rms_fermi_velocity_1e5_m_per_s": 2.61, "resistivity_times_mean_free_path_1e-16_ohm_m2": 109, "lowest_plasma_frequency_eV": 0.46, "highest_plasma_frequency_eV": 1.33, "resistivity_times_mean_free_path_along_best_axis_1e-16_ohm_m2": 78.9, "resistivity_times_mean_free_path_along_worst_axis_1e-16_ohm_m2": 457}, "structure": {"cell": {"a": 5.008, "c": 17.744}, "sites": [["Sr", "4c", 0, 0.5, 0], ["Sr", "4e", 0, 0, 0.1779], ["Sb", "4e", 0, 0, 0.3652]], "relaxed_in": "r²SCAN+rVV10", "starting_structure": "a calculated one from the Materials Project"}, "ground_state": {"method": "r²SCAN+rVV10", "program": "dft", "energy_above_hull_meV_per_atom": 30, "magnetic_order": "none"}, "notes_on_the_results": {"notes": ["The plasma frequency is 1.33 eV in the ab plane and 0.46 along c, with a root mean square of 1.12.", "The resistivity times λ is 78.9 × 10⁻¹⁶ Ω m² in the ab plane and 457 along c, with a harmonic mean of 109.", "In this method it has few carriers, whose number rests on a slight overlap of the bands, so these figures are only rough."]}, "run_times": {"this_property": ["r²SCAN+rVV10 single point with band energies (6 atoms, 243 k-points, bands at 46 k-points): 13 s on 4 vCPUs (AMD EPYC).", "r²SCAN+rVV10 single point with band energies, 16 runs (6 atoms, 243 k-points): from 5 s (bands at 320 k-points) to 46 s (bands at 3,014 k-points) on 16 vCPUs, summing to 5.4 min.", "BoltzTraP2, band interpolation and Boltzmann transport, 5 runs (6 atoms): from 2 s (3 bands, 46 irreducible k-points) to 25 s (4 bands, 1,624 irreducible k-points) on 4 vCPUs, summing to 39 s.", "BoltzTraP2, band interpolation and Boltzmann transport, 2 runs (6 atoms, 4 bands): 95 s (4,350 irreducible k-points) and 13 min (12,054 irreducible k-points) on 32 vCPUs (Intel Xeon).", "Together these used 9.3 vCPU-hours."]}}